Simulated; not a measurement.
{"formula": "At2Br", "space_group": "C2", "property": "electric field gradients and quadrupole couplings", "method": {"name": "r²SCAN+rVV10", "program": "dft", "known_error": "In our tests on 74 crystals, 83 quadrupole couplings of various elements lay typically 10% from the measured ones, and within 25% four times in five, though small ones can be far off."}, "notes": ["The gradients are for atoms at rest. Vzz is the tensor's principal value of largest size. A coupling is the size of eQVzz/h, for the isotope's tabulated quadrupole moment Q (Stone, IAEA, INDC(NDS)-0833, 2021). A site's number counts its element's sites in the structure's order.", "Spin–orbit coupling is left out, which can move the gradients at and beside At. In our tests it moved some heavy elements' by next to nothing, and Bi's in Bi₂Se₃ by over half.", "We haven't compared a gradient at At1, At2 and At3 with measurement, so the known error doesn't cover it.", "The remaining notes are on the crystal's structure and ground state.", "Nearly all the compounds of At from which the hull is built are copies of like elements' compounds, so a missing competing phase is likelier than usual.", "Spin–orbit coupling, left out unless a result names it, is strong in At. In our r²SCAN tests it raised four astatides' formation energies by 0.2 eV per At atom, lowered KAtF₄'s by as much, and narrowed the astatides' gaps by up to 0.9 eV.", "The ground state's two gaps alone don't show whether spin–orbit coupling has inverted the bands.", "With spin–orbit coupling a gap in r²SCAN+rVV10 is usually too narrow, unless the bands are inverted, so it needn't be nearer the real one than the gap without."], "caution": "Some of these results are doubtful; see the notes after them.", "structure": {"cell": {"a": 7.494, "b": 4.667, "c": 14.335, "beta": 95.23}, "sites": [["At", "2a", 0, 0, 0], ["At", "2b", 0, 0.3287, 0.5], ["At", "4c", 0.0613, 0.6204, 0.1717], ["Br", "4c", 0.1732, 0.2878, 0.337]], "relaxed_in": "r²SCAN+rVV10", "starting_structure": "a guess, made by putting other elements into another crystal's structure, with its cell estimated from like compounds, by learned potentials and a fit to DFT's volumes"}, "values": {"sites": {"At1": {"Vzz_1e21_V_per_m2": -180, "asymmetry": 0.38}, "At2": {"Vzz_1e21_V_per_m2": 371, "asymmetry": 0.02}, "At3": {"Vzz_1e21_V_per_m2": 302, "asymmetry": 0.15}, "Br": {"Vzz_1e21_V_per_m2": -39.7, "asymmetry": 0.96, "Vzz_axis": "at 90° to its shortest bond (to At)", "isotope": "79Br", "quadrupole_coupling_size_MHz": 296, "highest_NQR_line_MHz": 169}}}, "ground_state": {"method": "r²SCAN+rVV10", "program": "dft", "energy_above_hull_meV_per_atom": 9, "magnetic_order": "none"}, "notes_on_the_results": {"notes": ["By Löwdin's projections, Br's p orbital along the axis of Vzz holds 1.98 electrons, and the two across it 1.63 each on average. These counts move charge from anions to cations, so they compare only between sites with like neighbours, and to about 0.03 electron. In our tests such counts followed large changes of a gradient, but not always those of about 10%.", "Where the asymmetry is near 1, Vzz's sign and axis say little.", "The remaining notes are on the crystal's structure and ground state.", "The crystal's relaxation moved far from the starting structure.", "At its size, the gap in r²SCAN+rVV10 is typically 20 to 40% too narrow, by our tests, and can be under half the real one."]}, "run_times": {"this_property": ["r²SCAN+rVV10 single point with electric field gradients (6 atoms, 192 k-points): 47 s on 4 vCPUs (Intel Xeon).", "r²SCAN+rVV10 single point (6 atoms, 192 k-points): 70 s on 4 vCPUs (Intel Xeon).", "Together these used 7.8 vCPU-minutes."]}}